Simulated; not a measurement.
{"formula": "SrPt2InSn", "space_group": "P2_1/m", "property": "Bader charges", "method": {"name": "r²SCAN, with Bader's analysis of the density", "program": "our DFT code", "known_error": "In our tests on over 100 crystals, our DFT code's and VASP's mean charges of an element differed by 0.01 e in the median, and by about 0.3 e at most, in perchlorates, where our DFT code's match a calculation with all the electrons."}, "notes": ["Sites are numbered by element in the order of the structure's list, and are given only where an element's atoms differ by 0.05 e or more.", "A Bader charge is not an oxidation state: in a salt it's usually smaller, and in an alloy it also counts how the atoms share the space.", "Our own script averages the atoms' charges, and gives any maximum of the density on a bond between two like atoms of a non-metal or metalloid to those atoms.", "Electrons between the atoms, as in an electride, count as an atom's unless the density has a maximum there.", "The values leave out spin–orbit coupling."], "structure": {"cell": {"a": 4.848, "b": 4.646, "c": 10.407, "beta": 93.84}, "sites": [["Sr", "2e", 0.2238, 0.25, 0.244], ["Pt", "2e", 0.2731, 0.25, 0.6251], ["Pt", "2e", 0.8329, 0.25, 0.9982], ["In", "2e", 0.3194, 0.25, 0.8847], ["Sn", "2e", 0.7553, 0.25, 0.5033]], "relaxed_in": "r²SCAN", "starting_structure": "a calculated one from the Open Quantum Materials Database"}, "values": {"mean_charges_e": {"Sr": 1.45, "Pt": -1.25, "In": 0.56, "Sn": 0.49}, "charges_of_unlike_sites_e": {"Pt1": -1.44, "Pt2": -1.06}, "mean_basin_volumes_Å3": {"Sr": 19.3, "Pt": 27.7, "In": 20.3, "Sn": 21.9}}, "ground_state": {"method": "r²SCAN", "program": "our DFT code", "energy_above_hull_meV_per_atom": 31, "magnetic_order": "none"}, "notes_on_the_results": {"notes": ["The remaining notes are on the crystal's structure and ground state.", "The crystal lies 31 meV per atom above another structure of this formula, one from OQMD in space group P2_1/m too but with its atoms arranged differently."]}, "run_times": {"this_property": ["Our DFT code, r²SCAN single point with Bader charges (10 atoms, 384 k-points): 17 s on 16 vCPUs (AMD EPYC)."]}}